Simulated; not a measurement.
{"formula": "KB3SeO7", "space_group": "P2_1/c", "property": "Bader charges", "method": {"name": "r²SCAN, with Bader's analysis of the density", "program": "our DFT code", "known_error": "In our tests on over 100 crystals, our DFT code's and VASP's mean charges of an element differed by 0.01 e in the median, and by about 0.3 e at most, in perchlorates, where our DFT code's match a calculation with all the electrons."}, "notes": ["Sites are numbered by element in the order of the structure's list, and are given only where an element's atoms differ by 0.05 e or more.", "A Bader charge is not an oxidation state: in a salt it's usually smaller, and in an alloy it also counts how the atoms share the space.", "Our own script averages the atoms' charges, and gives any maximum of the density on a bond between two like atoms of a non-metal or metalloid to those atoms.", "The remaining notes are on the crystal's structure and ground state.", "The gap in r²SCAN is typically 20 to 30% too narrow, by our tests."], "structure": {"cell": {"a": 4.6, "b": 17.814, "c": 8.664, "beta": 96.47}, "sites": [["K", "4e", 0.1643, 0.1045, 0.423], ["B", "4e", 0.0291, 0.6886, 0.5176], ["B", "4e", 0.028, 0.7374, 0.7747], ["B", "4e", 0.2004, 0.6084, 0.7416], ["Se", "4e", 0.31, 0.0196, 0.8082], ["O", "4e", 0.0149, 0.1995, 0.1402], ["O", "4e", 0.0372, 0.246, 0.8847], ["O", "4e", 0.0378, 0.5408, 0.787], ["O", "4e", 0.1305, 0.622, 0.575], ["O", "4e", 0.1352, 0.6725, 0.8371], ["O", "4e", 0.3771, 0.5556, 0.2112], ["O", "4e", 0.4853, 0.0929, 0.7168]], "relaxed_in": "r²SCAN", "starting_structure": "a calculated one from the Materials Project"}, "values": {"mean_charges_e": {"K": 0.9, "B": 2.43, "Se": 2.05, "O": -1.46}, "charges_of_unlike_sites_e": {"O1": -1.64, "O2": -1.64, "O3": -1.3, "O4": -1.63, "O5": -1.63, "O6": -1.12, "O7": -1.3}, "mean_basin_volumes_Å3": {"K": 20.0, "B": 1.5, "Se": 17.5, "O": 17.1}}, "ground_state": {"method": "r²SCAN", "program": "our DFT code", "energy_above_hull_meV_per_atom": 0, "magnetic_order": "none"}, "notes_on_the_results": {"notes": ["The basins leave out 8% of the cell, where the density is under 0.001 electrons per bohr³."]}, "run_times": {"this_property": ["Our DFT code, r²SCAN single point with Bader charges (48 atoms, 64 k-points): 51 s on 16 vCPUs (AMD EPYC)."]}}